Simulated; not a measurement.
{"formula": "Sc2Al", "space_group": "P6_3/mmc", "property": "thermal expansion", "method": {"name": "the quasi-harmonic approximation to first order (Grüneisen's relation), by finite displacements in r²SCAN", "program": "The DFT code for the forces and stresses, with our own scripts for the phonons and their sums", "known_error": "In our test of r²SCAN on 24 metals, mostly elements, the mean coefficient near 300 K was typically 10% from the measured one, and nine in ten were within 27%, while along an axis r²SCAN and PBEsol differed by up to 7 × 10⁻⁶/K in seven metals, and by 17 in a layered one."}, "notes": ["The phonons are frozen waves at 2 special wavevectors, in supercells of up to 24 atoms, with the crystal pulled and pushed by up to 0.8%.", "The modes and the stiffness are kept as at 0 K, so above 300 K a real crystal's coefficient usually rises further than these do.", "The full quasi-harmonic approximation, which lets the crystal soften as it swells and here, as a simplification, takes each frequency as a straight line in the strain, is no surer than the first order.", "The listed modes are at the volume of 0 K, and their Grüneisen parameters are for pressure from all sides. A single mode's is less sure than a group's, above all at a low frequency.", "In a metal the axes are much less sure than their mean.", "Left out are defects, melting and other changes of phase, and any anharmonicity beyond the modes' shift with strain.", "The spins are held in their order of 0 K at every temperature, so the change of volume as that order is lost, as in Invar, is left out too, as is their heat capacity.", "Heat's excitation of an ion's low-lying d or f levels isn't calculated, so where such levels are unequally filled the axes can be far off.", "In our test of r²SCAN on magnetic metals, the mean coefficient was 1% too high for Fe, 18% too high for Co, 19% too low for Ni (against values from memory), and 2.4 times the measured one for Cr, which is near its Néel point.", "A mean coefficient is over the directions, and at one temperature unless a range is named. The bulk moduli are Reuss's bound. Those at 0 and 300 K are the static lattice's at those temperatures' volumes, so they have only the softening that comes from swelling. The modes are grouped by frequency, and their Grüneisen parameters are weighted by heat capacity. Those, the thermal pressures and any compliances are at the volume of 0 K with zero-point motion, and the mean coefficient is the thermal pressure over three times the modulus there.", "Wavevectors q are in the reciprocal axes of the conventional cell."], "caution": "Some of these results are doubtful; see the notes after them.", "structure": {"cell": {"a": 4.891, "c": 6.167}, "sites": [["Sc", "2a", 0, 0, 0], ["Sc", "2c", "1/3", "2/3", 0.25], ["Al", "2d", "1/3", "2/3", 0.75]], "relaxed_in": "r²SCAN", "starting_structure": "a calculated one from the Materials Project"}, "values": {"mean_linear_expansion_at_300_K_1e-6_per_K": 10.7, "expansion_by_axis_at_300_K_1e-6_per_K": {"a": 9.1, "b": 9.1, "c": 13.7}, "thermal_pressure_by_axis_at_300_K_MPa_per_K": {"a": 2.2, "b": 2.2, "c": 2.5}, "compliances_at_0_K_per_TPa": {"S11 + S12": 5.2, "S13": -0.89, "S33": 7.05}, "mean_linear_expansion_by_temperature_1e-6_per_K": {"100 K": 6.4, "200 K": 9.7, "300 K": 10.7, "400 K": 11.0, "500 K": 11.2, "700 K": 11.4, "1000 K": 11.5, "1300 K": null}, "mean_linear_expansion_from_300_to_1000_K_1e-6_per_K": 11.3, "fully_quasi_harmonic_expansion_at_300_K_1e-6_per_K": 11.1, "mean_gruneisen_parameter_at_300_K": 1.25, "mean_frequency_by_third_of_the_modes_cm-1": {"lowest": 115, "middle": 189, "highest": 270}, "gruneisen_parameter_by_third_of_the_modes": {"lowest": 1.2, "middle": 1.2, "highest": 1.4}, "part_of_mean_expansion_by_third_of_the_modes_1e-6_per_K": {"lowest": 3.6, "middle": 3.3, "highest": 3.7}, "thermal_pressure_at_300_K_MPa_per_K": 2.3, "zero_point_swelling_percent_of_volume": 0.48, "volume_at_300_K_Å3_per_atom": 21.53, "density_at_300_K_g_per_cm3": 3.01, "static_bulk_modulus_GPa": 73, "bulk_modulus_at_0_K_GPa": 72, "bulk_modulus_at_300_K_GPa": 71, "heat_capacity_at_constant_pressure_at_300_K_J_per_K_mol_atoms": 24.0, "specific_heat_at_300_K_J_per_g_K": 0.617, "electrons_part_of_heat_capacity_J_per_K_mol_atoms": 0.7, "calculated_wavevectors": [{"at": "q = (1/4, 0, 1/4)", "percent_of_zone": 50.0, "modes_as_cm-1_and_gruneisen_parameter": [[84, 1.2], [89, 1.3], [102, 1.6], [132, 1.1], [137, 1.4], [150, 0.9], [171, 0.84], [172, 1.27], [181, 1.02], [190, 1.32], [205, 1.15], [214, 1.82], [216, 1.78], [219, 1.44], [291, 1.34], [295, 1.35], [304, 1.42], [306, 1.38]]}, {"at": "q = (1/4, 1/4, 1/4)", "percent_of_zone": 50.0, "modes_as_cm-1_and_gruneisen_parameter": [[84, 1.9], [93, 1.5], [104, 0.8], [129, 1.0], [131, 1.3], [150, 1.0], [153, 1.1], [159, 0.6], [185, 0.96], [208, 1.19], [210, 1.05], [216, 1.8], [216, 1.9], [228, 1.19], [271, 1.36], [277, 1.27], [307, 1.4], [311, 1.41]]}]}, "ground_state": {"method": "r²SCAN", "program": "dft", "energy_above_hull_meV_per_atom": 0, "magnetic_order": "ferromagnetic", "kind_of_order_is_decided_in_this_method": false}, "notes_on_the_results": {"notes": ["As a check, another set that samples the zone more coarsely (2 special wavevectors, in supercells of up to 24 atoms) gives a mean coefficient of 10.7 × 10⁻⁶/K and a mean Grüneisen parameter of 1.25, both at 300 K. Along an axis the two sets' coefficients differ by up to 0.2 × 10⁻⁶/K. Both sets were chosen by the learned potential PET-OMat, which gives 14.2 × 10⁻⁶/K for the mean coefficient at 300 K, on a structure that the potential relaxed and DFT didn't.", "By 1300 K its length along an axis has changed by over 1.7%, beyond which this first-order theory isn't trusted. At face value, and if the crystal stays solid, its mean coefficient is 11.6 × 10⁻⁶/K at 1300 K, which isn't counted as a result.", "In the coarser set of wavevectors, the Grüneisen parameters of the groups of modes differ by up to 0.05, and their mean frequencies by up to 1%.", "No mode at these wavevectors has a negative Grüneisen parameter.", "In DFT the crystal has no imaginary mode at the wavevectors that were calculated for these numbers, near the volume that zero-point motion gives it. The electrons are smeared by 0.25 eV, which can hide an instability that comes from states near the Fermi level. The crystal is stable throughout the zone in the learned potential PET-OMat, on a structure that the potential relaxed and DFT didn't.", "A separate calculation of its harmonic spectrum, by frozen waves, found no imaginary mode at its own wavevectors.", "The remaining notes are on the crystal's structure and ground state.", "The magnetic order is undecided, since the lowest states are too close to rank with confidence. DFT often gives a metal weak moments that the real one lacks, so this one's may not be real."]}, "run_times": {"this_property": ["The learned potential PET-OMat, relaxation, and quasi-harmonic phonons in supercells (6-atom unit cell): 49 s on 4 vCPUs (AMD EPYC).", "r²SCAN single point, 10 runs (6 atoms, 800 k-points, spin-polarised): 24 to 33 s each on 4 vCPUs (AMD EPYC), summing to 4.7 min.", "r²SCAN single point, 64 runs (24 atoms, spin-polarised): from 72 s (70 k-points) to 2.3 min (80 k-points) on 16 vCPUs (AMD EPYC), summing to 1.8 h.", "Together these used 28 vCPU-hours."]}}